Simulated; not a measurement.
{"material": "amorphous Ga₂₄Sb₁₈Se₃₃Te₂₅", "nominal_atomic_percent": {"Ga": 24.0, "Sb": 18.0, "Se": 33.0, "Te": 25.0}, "how_its_cells_were_made": "A learned potential (a NEP) cooled 6 melts of about 100 atoms (starting temperature 1200 K) at 0.7 K/ps, under 0.3 GPa, and another, PET-MAD, annealed them. VASP, in r²SCAN+rVV10 without spin, then relaxed each glass's atoms and volume at 0 K. The melts were cooled under a load, which was chosen to bring six trial glasses near their measured densities. So fast a quench leaves more disorder than a real glass has, and the composition may really crystallise or unmix.", "cell": "Number 1 of 6. One cell's values scatter about the glass's.", "atoms_in_the_cell": {"Ga": 24, "Sb": 18, "Se": 33, "Te": 25}, "structure": {"method": "A learned potential's quench, last relaxed in r²SCAN+rVV10 by our DFT code.", "cubic_cell_side_angstrom": 14.506, "positions_angstrom": {"Ga": [[11.61, 0.64, 5.1], [5.69, 11.9, 7.67], [10.4, 8.14, 3.58], [2.6, 11.29, 9.75], [4.5, 9.55, 0.42], [0.02, 8.14, 9.02], [4.41, 5.76, 13.66], [13.11, 5.46, 4.23], [12.93, 10.77, 1.88], [0.54, 6.54, 12.42], [13.86, 12.25, 9.9], [1.68, 3.33, 14.01], [1.4, 6.04, 6.08], [7.44, 6.85, 1.64], [0.14, 2.15, 2.59], [2.58, 14.19, 8.34], [11.25, 14.1, 10.42], [5.78, 11.97, 13.47], [0.39, 1.99, 6.31], [14.48, 9.37, 5.21], [2.62, 5.2, 9.66], [14.1, 9.9, 13.26], [7.52, 3.85, 3.7], [8.33, 1.1, 5.59]], "Sb": [[8.42, 2.12, 11.11], [1.61, 12.89, 4.65], [5.43, 6.48, 5.23], [5.26, 12.19, 3.3], [7.33, 4.82, 10.64], [10.43, 7.85, 9.85], [8.92, 10.8, 7.87], [9.89, 3.89, 2.58], [11.88, 3.78, 9.99], [9.95, 9.47, 14.41], [4.43, 9.4, 3.95], [6.79, 8.6, 11.44], [5.34, 2.72, 6.41], [12.03, 13.39, 13.66], [8.88, 11.5, 3.96], [0.84, 3.22, 10.31], [11.83, 1.55, 0.38], [2.8, 14.26, 12.81]], "Se": [[10.86, 6.1, 4.72], [0.01, 11.67, 0.31], [7.02, 10.57, 6.07], [14.32, 4.27, 12.77], [1.02, 12.35, 8.09], [8.04, 8.53, 3.21], [13.43, 6.81, 10.61], [0.53, 7.99, 14.25], [10.62, 10.03, 5.11], [9.7, 13.55, 5.57], [2.88, 8.89, 2.0], [10.25, 2.57, 5.41], [9.83, 13.92, 12.32], [11.65, 12.19, 9.04], [2.08, 7.17, 8.13], [13.67, 11.37, 4.11], [2.14, 1.99, 8.08], [0.4, 7.24, 4.15], [0.6, 10.28, 10.84], [13.26, 0.33, 6.82], [3.31, 4.97, 5.12], [3.71, 13.42, 10.38], [5.81, 5.43, 2.8], [7.98, 8.49, 8.91], [3.81, 10.71, 12.97], [7.23, 4.62, 6.05], [6.59, 1.6, 3.96], [9.28, 5.73, 0.75], [7.1, 1.33, 7.67], [0.88, 1.3, 0.43], [5.95, 7.67, 14.26], [13.71, 4.32, 2.23], [6.35, 11.01, 1.22]], "Te": [[12.12, 8.25, 1.59], [7.58, 12.87, 9.18], [2.01, 1.73, 4.32], [5.48, 0.01, 13.63], [13.88, 4.43, 6.63], [7.97, 10.97, 12.33], [12.85, 0.19, 2.82], [10.08, 5.38, 8.52], [10.29, 1.61, 8.97], [4.24, 13.7, 6.33], [10.55, 3.43, 12.49], [13.01, 9.24, 7.34], [2.46, 10.23, 5.77], [3.08, 6.91, 11.62], [9.12, 1.53, 1.03], [13.78, 14.42, 11.4], [6.2, 3.97, 13.12], [10.52, 11.99, 1.41], [2.85, 12.82, 2.16], [9.15, 7.06, 12.27], [5.02, 4.63, 8.75], [3.15, 2.45, 11.86], [2.8, 5.04, 1.01], [4.59, 9.86, 8.96], [11.68, 10.16, 12.28]]}}, "density": {"method": "The volume that VASP's r²SCAN+rVV10 gave after the learned potential's quench.", "known_error": "It was about 4% under the measured density in 32 chalcogenide glasses and films.", "g_per_cm3": 5.26}, "thermal_conductivity": {"method": "Calculated by the harmonic theory of Allen and Feldman, in r²SCAN+rVV10 without spin, by our plane-wave PAW DFT code. That relaxed the cell's atoms again at its volume, to 0.003 eV/Å, and found its force constants by perturbation theory, at 420 eV and Γ. They were interpolated to 4×4×4 wavevectors, with the long-ranged forces of the Born charges. A mode's diffusivity sums its couplings to the others by the heat flux, and we gave that sum's delta function a Gaussian's standard deviation of 0.37 meV, which is four spacings of the lower half of the modes. The modes have Bose–Einstein statistics, and the structure is frozen at every temperature. Anharmonicity, the long free paths of sound waves, any electrons' heat and a film's interfaces are left out.", "known_error": "It usually reads low, and it failed its check on changes. For about 35 chalcogenide glasses and films at room temperature, it gave a median of about 0.75 of the measured value, and 0.6 to 1.15 for eight in ten. Most bulk selenides read about 0.7, as did Ge₂Sb₂Te₅, the best-measured film, while one laboratory's films and two Te-rich glasses mostly read high. It followed the changes among bulk Ge–Ga–Se glasses, but among like tellurides it did worse than assuming none. Other temperatures are unchecked, and many such glasses soften or crystallise below 600 K.", "at_300_k_w_per_m_k": 0.167, "along_x_y_and_z_at_300_k_w_per_m_k": [0.159, 0.164, 0.179], "by_temperature_w_per_m_k": {"100 K": 0.15, "150 K": 0.16, "200 K": 0.164, "250 K": 0.166, "300 K": 0.167, "400 K": 0.168, "500 K": 0.169, "600 K": 0.169}}, "dielectric_response": {"method": "Perturbation theory in r²SCAN+rVV10 by our DFT code, on one shifted k-point, with the ions' part from the harmonic modes at Γ. One soft mode can dominate that part in a cell.", "known_error": "These weren't checked against measurements, and defect levels in a quenched cell's gap can inflate them. In 99 chalcogenide cells the electronic constant was a median 6% above that of a method in VASP, and the static one 9%. In this cell, the program warned that the k-points may be too few for this response.", "electronic_dielectric_constant": 10.9, "static_dielectric_constant": 23.5, "mean_born_charges_e": {"Ga": 2.56, "Sb": 2.89, "Se": -2.19, "Te": -1.66}}, "run_times": ["r²SCAN+rVV10 relaxation, perturbation theory with a field and Allen–Feldman sums in our DFT code (100 atoms): 3,958 s on 16 vCPUs (AMD EPYC)."]}